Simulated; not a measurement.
{"series": "Co(acac)2* + H* → Co(acac)* + Hacac* (Hacac is acetylacetone (enol), C5H8O2) (acac is acetylacetonate, C5H7O2) on CoSi₂(111)", "what_changes": "the layer that covers the face", "about": "These values are gathered from the members' own records, and the series may have further members that aren't given here. A pair of members is compared in the methods that have both. The methods disagree on it if two put it in opposite orders, each by more than any stated margin, and it's otherwise too close to tell if one is within that margin. Signs are counted likewise. A percentage is null where the mean size is within the margin. Agreement between methods doesn't show that they're right.", "quantities": [{"quantity": "the top above the reactants, in eV", "methods_and_checks": ["Plane-wave PAW DFT. rev-vdW-DF2 made the structures and vibrations, from starts that learned potentials proposed, and r²SCAN+rVV10, optB88-vdW and RPBE are single points on those structures. optB88-vdW is close kin to rev-vdW-DF2, so their agreement shows little. RPBE has no dispersion, so it binds large fragments too weakly, to the slab and to each other. A star marks what is adsorbed. Energies are electronic, with no zero-point energy unless they say so. PET-MAD ran with D3 dispersion. A covered cell keeps its whole layer, and no barrier to getting through that is counted. Against 15 barriers of small molecules on Ru, Rh, Ir and NiAl, derived from measurements (three are those of functionals that match molecular beams, one of them RPBE), the mean absolute error was 0.41 eV (46% of the mean size) in rev-vdW-DF2, 0.50 (55%) in r²SCAN+rVV10, 0.35 (39%) in optB88-vdW and 0.16 (18%) in RPBE. On average rev-vdW-DF2 put the 7 from the gas 0.56 eV (77%) too low, the 5 splittings on the surface 0.29 eV (31%) too low and the 3 recombinations 0.28 eV (22%) too high. In rev-vdW-DF2, 29 differences between them of over 0.2 eV (0.87 on average) were 58% off, and 86% had the right sign. So rev-vdW-DF2 missed our pass mark (0.2 eV and 25%, with differences under 50% off and 85% right in sign). RPBE met it. Trends between faces are barely tested. No measured case had a halogen, a precursor or a large ligand, or was on Mo or a silicide. That check is of clean faces. Among spectators only two values were checked, water's binding among O on Ru and CO's barrier to burning among O on Rh (with 0.44 of a layer, against the measured 0.5), and the mean absolute error was 0.18 eV (20% of the mean size) in rev-vdW-DF2, 0.33 (37%) in r²SCAN+rVV10, 0.18 (21%) in optB88-vdW and 0.27 (30%) in RPBE. These are too few for a pass."], "members": [{"member": "none", "note": "On the lowest proposed path DFT couldn't converge this step's saddle, so the barrier is only an estimate, which may be too high or too low.", "rev-vdW-DF2": 1.08, "r²SCAN+rVV10": 1.0, "optB88-vdW": 0.95, "RPBE": 0.49}, {"member": "H*, 12 in the cell, or 8.1 a nm²", "note": "Its own record lists doubts. ", "r²SCAN+rVV10": 1.27, "optB88-vdW": 1.32, "RPBE": 1.01}]}]}